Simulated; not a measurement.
{"formula": "K4Ru2OCl10", "space_group": "I4/mmm", "property": "point defect", "of": {"defect": "F on O's site"}, "method": {"name": "HSE06 supercell at one k-point, with the atoms held where r²SCAN+rVV10 left them after a search in PBEsol, and corrected for its size", "program": "VASP 6.6.1, with our DFT code for the band gap and the permittivities, and pydefect 0.10.1 for the correction"}, "notes": ["Charges from +1 to −1 were calculated, in a supercell of 51 atoms whose images lie 9.8 Å apart. There, at one mean-value k-point, away from Γ, VASP relaxed twelve defect structures with PBEsol, and then, with r²SCAN+rVV10, the best at each charge that the defect held. A relaxation stops, often at its first step in the second functional, once it is predicted to gain under 4 meV more in the first or 8 meV in the second, and that gain is counted. One that runs out of steps may have up to 50 meV left. The size correction (after Kumagai and Oba) uses a static permittivity of 6.5 to 8.0 by axis."], "caution": "Some of these results are doubtful; see the notes after them.", "structure": {"cell": {"a": 7.055, "c": 16.827}, "sites": [["K", "4c", 0, 0.5, 0], ["K", "4d", 0, 0.5, 0.25], ["Ru", "4e", 0, 0, 0.1059], ["O", "2a", 0, 0, 0], ["Cl", "4e", 0, 0, 0.2436], ["Cl", "16m", 0.2381, 0.2381, 0.114]], "relaxed_in": "r²SCAN+rVV10", "starting_structure": "a calculated one from the Materials Project"}, "values": {"stable_charges": null, "transition_levels": null}, "ground_state": {"method": "r²SCAN+rVV10", "program": "our DFT code", "energy_above_hull_meV_per_atom": 0, "magnetic_order": "none"}, "notes_on_the_results": {"notes": ["VASP then ran HSE06 on two of the defect's structures and on the perfect cell, with the atoms held. Those are the states that were stable in r²SCAN or might become so, and the hybrid hasn't tested any other charge. The valence-band top is the perfect cell's highest level, moved by r²SCAN's step from its k-point to the true top, and the gap of 1.6 eV is HSE06's by our DFT code.", "Its levels in HSE06 aren't settled, since not every run finished soundly.", "Counting from the valence-band top, the study from r²SCAN+rVV10's energies, in the same gap, has (+1/0) at 1.18 eV.", "These further numbers aren't settled. HSE06 has only a state at a charge of +1, and so no level.", "The remaining notes are on the crystal's structure and ground state.", "At its size, the gap in r²SCAN+rVV10 is typically 20 to 40% too narrow, by our tests, and can be under half the real one."], "on_the_method": {"known_error": "Twenty donors' levels were 0.13 eV from measured ones on average, but the eight deeper than 0.1 eV were 0.3 off and the worst 1.2."}}, "run_times": {"this_property": ["Our DFT code, r²SCAN single point, 2 runs (17 atoms): 10 s (32 k-points) and 21 s (147 k-points) on 4 vCPUs (AMD EPYC).", "Our DFT code, r²SCAN single point with band energies (17 atoms, 75 k-points, bands at 36 k-points): 9 s on 16 vCPUs (AMD EPYC).", "Our DFT code, r²SCAN single point with band energies (17 atoms, 75 k-points, bands at 14 k-points): 19 s on 4 vCPUs (AMD EPYC).", "Our DFT code, HSE06 single point with band energies (17 atoms, 32 k-points, bands at 1 k-point): 99 s on 16 vCPUs (AMD EPYC).", "Our DFT code, r²SCAN single point with band energies (17 atoms, 75 k-points, bands at 4 k-points): 17 s on 4 vCPUs (Intel Xeon).", "Our DFT code, r²SCAN DFPT Γ-point phonons, permittivity and Born charges with their ground state (17 atoms, 147 k-points, further k-points of its own for the field's response): 84 s on 16 vCPUs (AMD EPYC).", "pydefect, finite-size charge corrections, 12 runs: 2 to 3 s each on 4 vCPUs (AMD EPYC), summing to 31 s.", "Its runs, timed or not, include those on the perfect crystal, and the semilocal search for the defect's structures."]}}